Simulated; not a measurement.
{"formula": "CsCrCl3", "space_group": "C2/c", "property": "magnetic ordering temperature, exchange couplings and magnons", "method": {"name": "r²SCAN+U+rVV10 (U = 1 eV on Cr) fit to collinear orders' energies, with a classical Monte Carlo", "program": "The DFT code and UppASD 6.0.2", "known_error": "On oxides and fluorides with a U it was mostly too low, and came within a quarter of the measured ordering temperature for 7 of 9 in our first test but only 1 of 11 in a second, where it gave 0.1 to 2 times the measured one, and it was far too high for a ferromagnetic iodide."}, "notes": ["These values belong to the calculated collinear order, which may well not be the real one, and another order would have others.", "The couplings are from the energies of collinear orders, with the relaxed crystal held. 13 runs were made, in cells of up to 20 atoms. The k-meshes have 16 to 32 points.", "The model leaves out anisotropy, which can hold a collinear order against a small gain.", "The Curie–Weiss temperature is much rougher than an ordering temperature, and can have the wrong sign where couplings compete.", "A coupling's neighbours are the number of such pairs that an atom of its first site has, on average.", "With the same couplings, quantum spins S would have mean-field and Curie–Weiss temperatures (S + 1)/S times as large as these classical ones.", "With a U the couplings and magnons may still be too strong. Classical spins order too low, which can hide that in the temperature.", "The remaining notes are on the crystal's structure and ground state.", "In our tests on five chlorides and bromides, the gap in r²SCAN with a U was up to 1.5 eV too narrow.", "r²SCAN+U+rVV10 can choose the wrong magnetic order, or give one to a crystal that really has none.", "With a U, an order of the d orbitals can distort a crystal far more than it really does."], "caution": "Some of these results are doubtful; see the notes after them.", "structure": {"cell": {"a": 7.249, "b": 12.277, "c": 6.157, "beta": 92.75}, "sites": [["Cs", "4e", 0, 0.3367, 0.25], ["Cr", "4a", 0, 0, 0], ["Cl", "4e", 0, 0.8464, 0.25], ["Cl", "8f", 0.2431, 0.0842, 0.2181]], "relaxed_in": "r²SCAN+U+rVV10 (U = 1 eV on Cr)", "starting_structure": "a calculated one from the Materials Project"}, "values": {"neel_temperature_K": null, "mean_field_temperature_K": 181, "curie_weiss_temperature_K": -188, "model_keeps_the_order": false, "magnon_bandwidth_meV": null, "mean_spins_with_what_they_induce_μB": {"Cr": 4.0}, "chief_couplings": [{"pair": "Cr–Cr", "distance_Å": 3.08, "neighbours": 2, "spins": "opposed", "J_meV": -23.8}, {"pair": "Cr–Cr", "distance_Å": 6.16, "neighbours": 2, "spins": "parallel", "J_meV": -0.6}, {"pair": "Cr–Cr", "distance_Å": 7.13, "neighbours": 2, "spins": "parallel", "J_meV": -0.11}, {"pair": "Cr–Cr", "distance_Å": 7.13, "neighbours": 2, "spins": "parallel", "J_meV": 0.05}, {"pair": "Cr–Cr", "distance_Å": 7.25, "neighbours": 2, "spins": "parallel", "J_meV": 0.1}]}, "ground_state": {"method": "r²SCAN+U+rVV10", "program": "dft", "energy_above_hull_meV_per_atom": 0, "magnetic_order": "antiferromagnetic"}, "notes_on_the_results": {"notes": ["They are fitted to E = −Σ J e·e over pairs of unit vectors, so a positive J favours parallel spins. There are 5 couplings, out to 7.2 Å, which take in those of longer bonds. The fit misses the energies by 0.02 meV per spin, where those energies span 48 meV per spin.", "All of one atom's couplings add up to: Cr +46.5 meV. In such a sum each counts as positive where it favours this order. In the model, parallel spins lie 48 meV per spin above this order, with the structure held.", "Cooled in UppASD, the model ends in another collinear order, 0.13 meV per spin below this order. That gain is 0.6% of the cooled state's energy. In that state the Cr–Cr pairs at 7.13 Å that are parallel in this order have a mean cosine of −1.00.", "In a classical Monte Carlo (UppASD) the cooled state orders at 21 K, against 181 K in mean field. Since that state isn't the collinear order that was calculated, only the mean-field figure, which is nearly the same for both, is given as a value. Its couplings of over a twentieth of the strongest join the spins only into chains. The Monte Carlo's figure then rests on what little holds the order together, and on the shape of the sample that was simulated, so it isn't given as a value. Whether and where the real crystal orders would also depend on quantum fluctuations and on the anisotropy, which is left out.", "The remaining notes are on the crystal's structure and ground state.", "The crystal's relaxation began in space group P6_3/mmc with 10 atoms in the primitive cell, and didn't keep that symmetry."]}, "run_times": {"this_property": ["r²SCAN+U+rVV10 single point, 2 runs (10 atoms, 32 k-points, spin-polarised): 15 to 21 s each on 4 vCPUs (AMD EPYC).", "r²SCAN+U+rVV10 single point, 11 runs (20 atoms, spin-polarised): from 9 s to 16 s (both of those: 16 k-points) on 16 vCPUs (AMD EPYC), summing to 2.1 min.", "UppASD, classical Heisenberg Monte Carlo temperature scan with the model's ground state (2 spins and 10 couplings per cell, supercells of some thousands of spins): 19 s on 16 vCPUs (Intel Xeon).", "Together these used 42 vCPU-minutes."]}}